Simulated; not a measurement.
{"material": "amorphous Fe₆₆Nb₂₀B₁₄", "nominal_atomic_percent": {"B": 14.0, "Fe": 66.0, "Nb": 20.0}, "how_its_cells_were_made": "The learned potential PET-OMat-S 1.0 cooled 4 melts of about 100 atoms (starting temperature 3000 to 3300 K) at 82 to 91 K/ps, with its pressure corrected to DFT's, to 45% of their starting temperature, and then to 300 K in a few ps. VASP, in r²SCAN at one k-point, with collinear spin from a ferromagnetic start, then relaxed each glass's atoms and volume at 0 K. So fast a quench leaves more disorder than a real glass has, and the composition may really crystallise or unmix.", "cell": "Number 4 of 4. One cell's values scatter about the glass's.", "atoms_in_the_cell": {"B": 14, "Fe": 66, "Nb": 20}, "structure": {"method": "A learned potential's quench, relaxed in r²SCAN by VASP.", "cubic_cell_side_angstrom": 10.68, "positions_angstrom": {"B": [[0.32, 0.77, 9.78], [9.34, 8.16, 7.76], [1.05, 8.91, 5.28], [8.93, 2.41, 2.14], [3.78, 0.5, 2.23], [6.47, 9.63, 3.82], [1.5, 5.27, 3.99], [7.3, 5.23, 0.65], [3.74, 0.62, 8.21], [1.58, 7.47, 8.35], [6.39, 8.64, 10.06], [9.64, 7.26, 3.58], [6.15, 7.9, 3.09], [6.71, 4.01, 4.06]], "Fe": [[7.69, 4.06, 5.82], [6.5, 4.21, 8.06], [7.08, 3.38, 2.02], [4.85, 3.94, 3.2], [4.8, 8.22, 5.11], [1.15, 1.98, 5.18], [6.86, 7.51, 1.01], [8.47, 10.04, 7.15], [4.46, 10.2, 3.9], [7.8, 0.57, 2.37], [4.06, 7.64, 2.31], [8.15, 8.0, 9.38], [7.03, 1.88, 7.16], [4.91, 6.39, 6.78], [3.92, 4.51, 8.4], [10.54, 7.57, 9.46], [2.42, 5.33, 6.53], [9.04, 5.89, 5.11], [5.4, 5.81, 1.69], [9.15, 4.27, 1.18], [0.81, 3.4, 7.28], [4.21, 9.28, 7.49], [3.78, 1.72, 4.29], [4.83, 1.03, 6.44], [2.53, 7.83, 6.45], [1.24, 7.22, 2.61], [0.6, 5.3, 0.53], [0.09, 4.23, 5.16], [5.84, 5.96, 4.59], [4.99, 2.35, 8.56], [10.54, 9.09, 3.45], [6.29, 9.97, 6.02], [2.64, 3.7, 4.48], [8.99, 5.55, 9.6], [2.59, 8.62, 3.97], [2.94, 2.49, 6.83], [7.25, 7.91, 5.03], [2.8, 9.57, 1.4], [8.81, 3.52, 3.78], [3.66, 5.72, 10.56], [8.15, 8.79, 2.76], [0.27, 0.89, 7.66], [9.87, 1.1, 3.44], [8.34, 10.29, 4.66], [9.75, 9.84, 9.18], [2.51, 3.48, 10.63], [1.54, 1.23, 0.7], [4.39, 8.46, 10.36], [3.17, 2.51, 2.08], [8.64, 1.35, 8.94], [3.38, 6.21, 4.42], [0.48, 8.91, 7.27], [7.74, 3.54, 9.98], [10.58, 10.55, 5.49], [1.61, 5.32, 9.02], [5.42, 1.66, 2.14], [2.08, 1.82, 8.93], [9.47, 1.38, 0.54], [3.56, 7.09, 8.58], [8.07, 9.79, 0.3], [0.74, 6.89, 4.9], [9.55, 8.24, 5.6], [10.39, 5.38, 2.98], [9.1, 3.84, 7.76], [6.84, 1.44, 0.12], [6.14, 8.21, 7.81]], "Nb": [[1.72, 0.31, 3.31], [5.75, 9.82, 1.49], [2.75, 5.06, 2.04], [9.29, 1.99, 5.97], [6.56, 1.68, 4.41], [10.6, 3.17, 9.81], [9.46, 7.15, 1.11], [2.5, 10.6, 6.17], [0.07, 9.74, 0.93], [10.56, 6.11, 7.23], [1.96, 7.47, 0.14], [2.06, 9.76, 9.15], [6.14, 10.56, 8.88], [6.01, 6.26, 9.58], [3.95, 0.88, 10.58], [0.57, 3.07, 2.34], [5.0, 3.8, 5.9], [7.78, 6.44, 7.2], [5.17, 3.64, 0.22], [7.7, 5.91, 2.95]]}}, "density": {"method": "The volume that VASP's r²SCAN gave after the learned potential's quench.", "known_error": "Against 31 measured amorphous metals it was 3% high on average, and its root-mean-square error in a change was 9%.", "g_per_cm3": 7.76}}